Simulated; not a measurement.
{"material": "monolayer ZrS₂ on IrO₂(110)", "family": "contacts to monolayer semiconductors", "design": {"channel": "ZrS2", "contact": "IrO2", "face": null}, "system": "monolayer ZrS₂ on IrO₂(110)", "channel": "ZrS₂", "contact": "IrO₂", "contact_structure": "rutile", "contact_face": "(110)", "method": "One unstrained sheet on a slab of the contact, relaxed in r²SCAN+rVV10 by our DFT code, with 0.1 eV of Gaussian smearing, from a structure that the learned potential PET-MAD had chosen and relaxed. The free sheet's HSE06 band edges, with spin–orbit shifts from r²SCAN in VASP, are placed by the electrostatic potential at the sheet's innermost atoms. The values are the cells' weighted mean.", "check_against_measurements": {"summary": "Against published spectra of 18 monolayers on clean conductors (such as those of Bruix et al.), hole barriers were 0.20 eV off (root mean square, and 0.64 at worst), and the change from one channel to another 0.13 eV off, while three monolayer transistors' electron barriers (Xing et al. and Liu et al.) were 0.16 to 0.63 eV under the calculated ones. The change from one contact to another is much less sure: in those spectra it was 0.23 eV off, no better than predicting no change (0.20), and in devices, mostly of thicker flakes that were calculated as one sheet, it was 0.34 eV off against 0.42, a gain that rests on one laboratory's series, with only 5 of 14 large calculated changes measured at half their size or more. One more measured contact gave no result, as its relaxation didn't settle. A later comparison, with one spectrum each of MoSSe, WSSe, PtTe₂, phosphorene, arsenene and PbI₂ (such as that of Sakano et al.), was worse: their hole barriers were 0.38 eV off (0.73 for phosphorene), and a change of channel 0.41 eV, against 0.73 for predicting none. Beyond those, only the dichalcogenides of Mo and W, PtSe₂, InSe and GaSe were compared. The other properties, the metallic compounds and most of the other contacts weren't.", "properties": {"electron barrier": {"bar": "missed, with an error of 0.23 eV in a change of contact in spectra, against 0.20 for predicting no change, though it met the bar in devices and, over all the spectra, for a change of channel", "least_change_taken_as_resolved": "0.45 eV"}, "hole barrier": {"bar": "missed, with an error of 0.23 eV in a change of contact in spectra, against 0.20 for predicting no change, though it met the bar in devices and, over all the spectra, for a change of channel", "least_change_taken_as_resolved": "0.45 eV"}}, "failed": {"a barrier's change between two contacts, against spectra": "an error in a change of 0.23 eV, against a bar of 0.40 and 0.20 for predicting no change, though it beat that against devices"}}, "limits": "This is an ideal, clean and static contact to an undoped sheet, unlike a metal that is evaporated straight onto one. The free sheet's edges are moved rigidly, which leaves out the contact's screening of the gap and the mixing of their states. Barriers read from transistors can be far lower. Only pure Fe, Co and Ni have spin, and no charge density wave is looked for. The sheet can shift one thin slab's work function by up to about 0.3 eV.", "definitions": "The electron barrier is the sheet's conduction edge less the Fermi level, and the hole barrier the Fermi level less its valence edge. The spacing is between the two facing planes of atoms. The work of separation parts the two without letting either relax.", "free_sheet": {"structure": "1T", "lattice_A": [3.678, 3.678], "ionisation_energy_eV": 7.059, "electron_affinity_eV": 5.073}, "values": {"electron_barrier_eV": 0.853, "hole_barrier_eV": 1.133, "work_function_of_slab_underside_eV": 6.039, "vacuum_level_change_on_adding_sheet_eV": -0.135, "rigid_work_of_separation_J_per_m2": 0.389, "spacing_between_outer_planes_A": 2.264}, "cells": [{"contact_thickness": "9 planes", "contact_strains": [0.0178, 0.0081], "area_A2": 82.01, "weight": 0.5, "values": {"electron_barrier_eV": 0.847, "hole_barrier_eV": 1.139, "work_function_of_slab_underside_eV": 6.036, "vacuum_level_change_on_adding_sheet_eV": -0.138, "rigid_work_of_separation_J_per_m2": 0.386, "spacing_between_outer_planes_A": 2.272}, "largest_force_eV_per_A": 0.015, "structure_from_learned_potential": {"cell_A": [[-0.0, 6.371, 0.0], [-12.873, -3.185, 0.0], [0.0, 0.0, 27.901]], "symbols": ["Zr", "S", "S", "Zr", "S", "S", "Zr", "S", "S", "Zr", "S", "S", "Zr", "S", "S", "Zr", "S", "S", "Zr", "S", "S", "O", "O", "O", "O", "O", "O", "O", "O", "O", "O", "O", "O", "Ir", "Ir", "Ir", "Ir", "Ir", "Ir", "Ir", "Ir", "O", "O", "O", "O", "O", "O", "O", "O", "O", "O", "O", "O", "O", "O", "O", "O", "Ir", "Ir", "Ir", "Ir", "Ir", "Ir", "Ir", "Ir", "O", "O", "O", "O", "O", "O", "O", "O", "O", "O", "O", "O", "O", "O", "O", "O", "Ir", "Ir", "Ir", "Ir", "Ir", "Ir", "Ir", "Ir", "O", "O", "O", "O"], "positions_A": [[-12.446, 0.623, 19.439], [-12.448, 2.74, 20.893], [-10.588, 1.696, 18.006], [-8.76, 0.627, 19.484], [-8.754, 2.762, 20.9], [-6.939, 1.678, 18.061], [-10.606, 3.812, 19.483], [-10.61, 5.946, 20.901], [-8.772, 4.882, 18.004], [-5.094, 0.622, 19.444], [-5.081, 2.748, 20.88], [-3.244, 1.695, 17.969], [-6.919, 3.807, 19.438], [-6.915, 5.924, 20.893], [-5.071, 4.872, 18.014], [-1.398, 0.623, 19.446], [-1.409, 2.749, 20.881], [0.449, 1.678, 18.063], [-3.246, 3.818, 19.462], [-3.245, 5.947, 20.883], [-1.415, 4.872, 18.015], [0.0, -0.007, 15.623], [-6.455, -0.006, 15.623], [-0.012, 3.191, 15.619], [-6.438, 3.191, 15.62], [-1.998, 4.777, 14.541], [-8.433, -1.596, 14.523], [-1.997, 1.59, 14.528], [-8.436, 1.592, 14.539], [-10.885, 1.589, 14.525], [-4.446, 4.777, 14.542], [-10.881, -1.594, 14.541], [-4.448, 1.589, 14.53], [-3.222, -0.001, 14.432], [-9.658, -0.002, 14.431], [-3.222, 3.183, 14.436], [-9.66, 3.183, 14.431], [-0.002, 4.778, 14.486], [-6.44, -1.592, 14.486], [-0.002, 1.592, 14.488], [-6.44, 1.592, 14.488], [0.0, 0.0, 13.245], [-6.437, 0.0, 13.245], [0.0, 3.185, 13.245], [-6.437, 3.185, 13.245], [-9.655, 3.185, 12.514], [-3.218, 0.0, 12.514], [-9.655, 0.0, 12.514], [-3.218, 3.185, 12.514], [-11.643, 1.593, 11.295], [-5.206, 4.778, 11.295], [-11.643, -1.593, 11.295], [-5.206, 1.593, 11.295], [-7.668, 1.593, 11.295], [-1.231, 4.778, 11.295], [-7.668, -1.593, 11.295], [-1.231, 1.593, 11.295], [0.0, 0.0, 11.298], [-6.437, 0.0, 11.298], [0.0, 3.185, 11.298], [-6.437, 3.185, 11.298], [-9.655, 1.593, 11.298], [-3.218, 4.778, 11.298], [-9.655, -1.593, 11.298], [-3.218, 1.593, 11.298], [-9.655, 3.185, 10.069], [-3.218, 0.0, 10.069], [-9.655, 0.0, 10.069], [-3.218, 3.185, 10.069], [-6.437, 3.185, 9.369], [-12.873, 3.185, 9.369], [-6.437, 0.0, 9.369], [-12.873, 0.0, 9.369], [-8.424, 1.593, 8.046], [-1.988, 4.778, 8.046], [-8.424, -1.593, 8.046], [-1.988, 1.593, 8.046], [-4.449, 1.593, 8.046], [-10.886, 1.593, 8.046], [-4.449, 4.778, 8.046], [-10.886, -1.593, 8.046], [-9.655, 3.185, 8.138], [-3.218, 0.0, 8.138], [-9.655, 0.0, 8.138], [-3.218, 3.185, 8.138], [-6.437, 1.593, 8.138], [-12.873, 1.593, 8.138], [-6.437, 4.778, 8.138], [-12.873, -1.593, 8.138], [-6.437, 3.185, 7.0], [-12.873, 3.185, 7.0], [-6.437, 0.0, 7.0], [-12.873, 0.0, 7.0]]}, "structure_after_dft": {"cell_A": [[-0.0, 6.371, 0.0], [-12.873, -3.185, 0.0], [0.0, 0.0, 27.901]], "symbols": ["Zr", "S", "S", "Zr", "S", "S", "Zr", "S", "S", "Zr", "S", "S", "Zr", "S", "S", "Zr", "S", "S", "Zr", "S", "S", "O", "O", "O", "O", "O", "O", "O", "O", "O", "O", "O", "O", "Ir", "Ir", "Ir", "Ir", "Ir", "Ir", "Ir", "Ir", "O", "O", "O", "O", "O", "O", "O", "O", "O", "O", "O", "O", "O", "O", "O", "O", "Ir", "Ir", "Ir", "Ir", "Ir", "Ir", "Ir", "Ir", "O", "O", "O", "O", "O", "O", "O", "O", "O", "O", "O", "O", "O", "O", "O", "O", "Ir", "Ir", "Ir", "Ir", "Ir", "Ir", "Ir", "Ir", "O", "O", "O", "O"], "positions_A": [[-12.44, 0.594, 19.295], [-12.442, 2.688, 20.785], [-10.572, 1.665, 17.882], [-8.755, 0.6, 19.39], [-8.743, 2.732, 20.798], [-6.944, 1.629, 17.962], [-10.599, 3.784, 19.39], [-10.61, 5.917, 20.798], [-8.782, 4.85, 17.879], [-5.089, 0.597, 19.34], [-5.079, 2.716, 20.769], [-3.239, 1.658, 17.841], [-6.913, 3.78, 19.294], [-6.911, 5.874, 20.783], [-5.054, 4.846, 17.906], [-1.39, 0.597, 19.344], [-1.401, 2.718, 20.771], [0.462, 1.628, 17.966], [-3.24, 3.791, 19.359], [-3.241, 5.916, 20.785], [-1.425, 4.846, 17.906], [0.006, -0.007, 15.634], [-6.442, -0.006, 15.634], [-0.006, 3.198, 15.634], [-6.43, 3.197, 15.634], [-1.987, 4.778, 14.517], [-8.422, -1.594, 14.501], [-1.987, 1.591, 14.51], [-8.425, 1.592, 14.527], [-10.887, 1.591, 14.502], [-4.449, 4.778, 14.518], [-10.885, -1.593, 14.527], [-4.45, 1.591, 14.509], [-3.218, 0.001, 14.446], [-9.654, -0.002, 14.446], [-3.218, 3.181, 14.448], [-9.656, 3.184, 14.446], [0.001, 4.779, 14.484], [-6.437, -1.592, 14.484], [-0.001, 1.593, 14.488], [-6.436, 1.593, 14.488], [0.0, 0.0, 13.274], [-6.437, 0.0, 13.274], [0.0, 3.185, 13.274], [-6.437, 3.185, 13.274], [-9.655, 3.185, 12.536], [-3.218, 0.0, 12.536], [-9.655, 0.0, 12.536], [-3.218, 3.185, 12.536], [-11.643, 1.593, 11.326], [-5.206, 4.778, 11.326], [-11.643, -1.593, 11.326], [-5.206, 1.593, 11.326], [-7.668, 1.593, 11.326], [-1.231, 4.778, 11.326], [-7.668, -1.593, 11.326], [-1.231, 1.593, 11.326], [0.0, 0.0, 11.327], [-6.437, 0.0, 11.327], [0.0, 3.185, 11.327], [-6.437, 3.185, 11.327], [-9.655, 1.593, 11.327], [-3.218, 4.778, 11.327], [-9.655, -1.593, 11.327], [-3.218, 1.593, 11.327], [-9.655, 3.185, 10.109], [-3.218, 0.0, 10.109], [-9.655, 0.0, 10.109], [-3.218, 3.185, 10.109], [-6.437, 3.185, 9.392], [-12.873, 3.185, 9.392], [-6.437, 0.0, 9.392], [-12.873, 0.0, 9.392], [-8.424, 1.593, 8.122], [-1.988, 4.778, 8.122], [-8.424, -1.593, 8.122], [-1.988, 1.593, 8.122], [-4.449, 1.593, 8.122], [-10.886, 1.593, 8.122], [-4.449, 4.778, 8.122], [-10.886, -1.593, 8.122], [-9.655, 3.185, 8.19], [-3.218, 0.0, 8.19], [-9.655, 0.0, 8.19], [-3.218, 3.185, 8.19], [-6.437, 1.593, 8.19], [-12.873, 1.593, 8.19], [-6.437, 4.778, 8.19], [-12.873, -1.593, 8.19], [-6.437, 3.185, 7.035], [-12.873, 3.185, 7.035], [-6.437, 0.0, 7.035], [-12.873, 0.0, 7.035]]}}, {"contact_thickness": "12 planes", "contact_strains": [0.0178, 0.0081], "area_A2": 82.01, "weight": 0.5, "values": {"electron_barrier_eV": 0.86, "hole_barrier_eV": 1.126, "work_function_of_slab_underside_eV": 6.042, "vacuum_level_change_on_adding_sheet_eV": -0.131, "rigid_work_of_separation_J_per_m2": 0.393, "spacing_between_outer_planes_A": 2.257}, "largest_force_eV_per_A": 0.016, "structure_from_learned_potential": {"cell_A": [[-0.0, 6.371, 0.0], [-12.873, -3.185, 0.0], [0.0, 0.0, 31.073]], "symbols": ["Zr", "S", "S", "Zr", "S", "S", "Zr", "S", "S", "Zr", "S", "S", "Zr", "S", "S", "Zr", "S", "S", "Zr", "S", "S", "O", "O", "O", "O", "O", "O", "O", "O", "O", "O", "O", "O", "Ir", "Ir", "Ir", "Ir", "Ir", "Ir", "Ir", "Ir", "O", "O", "O", "O", "O", "O", "O", "O", "O", "O", "O", "O", "O", "O", "O", "O", "Ir", "Ir", "Ir", "Ir", "Ir", "Ir", "Ir", "Ir", "O", "O", "O", "O", "O", "O", "O", "O", "O", "O", "O", "O", "O", "O", "O", "O", "Ir", "Ir", "Ir", "Ir", "Ir", "Ir", "Ir", "Ir", "O", "O", "O", "O", "O", "O", "O", "O", "Ir", "Ir", "Ir", "Ir", "Ir", "Ir", "Ir", "Ir", "O", "O", "O", "O", "O", "O", "O", "O", "O", "O", "O", "O"], "positions_A": [[-23.454, 0.636, 22.654], [-23.46, 2.771, 24.072], [-21.62, 1.707, 21.178], [-19.767, 0.631, 22.611], [-19.761, 2.75, 24.063], [-17.922, 1.696, 21.183], [-21.608, 3.822, 22.657], [-21.602, 5.957, 24.073], [-19.789, 4.874, 21.232], [-16.094, 0.644, 22.629], [-16.092, 2.773, 24.048], [-14.264, 1.695, 21.18], [-17.943, 3.818, 22.611], [-17.927, 5.943, 24.049], [-16.093, 4.892, 21.134], [-12.422, 0.632, 22.608], [-12.426, 2.75, 24.06], [-10.562, 1.706, 21.176], [-14.246, 3.818, 22.607], [-14.258, 5.942, 24.047], [-12.396, 4.874, 21.23], [0.0, -0.005, 18.794], [-6.456, -0.005, 18.794], [-0.015, 3.191, 18.79], [-6.437, 3.191, 18.79], [-1.998, 4.777, 17.706], [-8.433, -1.595, 17.687], [-1.997, 1.59, 17.688], [-8.436, 1.593, 17.702], [-10.885, 1.59, 17.69], [-4.446, 4.777, 17.71], [-10.881, -1.593, 17.707], [-4.448, 1.589, 17.693], [-3.222, -0.001, 17.593], [-9.658, -0.001, 17.592], [-3.223, 3.183, 17.598], [-9.66, 3.184, 17.592], [-0.002, 4.779, 17.656], [-6.44, -1.592, 17.656], [-0.002, 1.592, 17.657], [-6.44, 1.592, 17.658], [0.0, 0.0, 16.417], [-6.437, 0.0, 16.417], [0.0, 3.185, 16.417], [-6.437, 3.185, 16.417], [-9.655, 3.185, 15.673], [-3.218, 0.0, 15.673], [-9.655, 0.0, 15.673], [-3.218, 3.185, 15.673], [-11.643, 1.593, 14.474], [-5.206, 4.778, 14.474], [-11.643, -1.593, 14.474], [-5.206, 1.593, 14.474], [-7.668, 1.593, 14.474], [-1.231, 4.778, 14.474], [-7.668, -1.593, 14.474], [-1.231, 1.593, 14.474], [0.0, 0.0, 14.474], [-6.437, 0.0, 14.474], [0.0, 3.185, 14.474], [-6.437, 3.185, 14.474], [-9.655, 1.593, 14.474], [-3.218, 4.778, 14.474], [-9.655, -1.593, 14.474], [-3.218, 1.593, 14.474], [-9.655, 3.185, 13.247], [-3.218, 0.0, 13.247], [-9.655, 0.0, 13.247], [-3.218, 3.185, 13.247], [-6.437, 3.185, 12.519], [-12.873, 3.185, 12.519], [-6.437, 0.0, 12.519], [-12.873, 0.0, 12.519], [-8.424, 1.593, 11.286], [-1.988, 4.778, 11.286], [-8.424, -1.593, 11.286], [-1.988, 1.593, 11.286], [-4.449, 1.593, 11.286], [-10.886, 1.593, 11.286], [-4.449, 4.778, 11.286], [-10.886, -1.593, 11.286], [-9.655, 3.185, 11.291], [-3.218, 0.0, 11.291], [-9.655, 0.0, 11.291], [-3.218, 3.185, 11.291], [-6.437, 1.593, 11.291], [-12.873, 1.593, 11.291], [-6.437, 4.778, 11.291], [-12.873, -1.593, 11.291], [-6.437, 3.185, 10.076], [-12.873, 3.185, 10.076], [-6.437, 0.0, 10.076], [-12.873, 0.0, 10.076], [-3.218, 3.185, 9.366], [-9.655, 3.185, 9.366], [-3.218, 0.0, 9.366], [-9.655, 0.0, 9.366], [-6.437, 3.185, 8.139], [-12.873, 3.185, 8.139], [-6.437, 0.0, 8.139], [-12.873, 0.0, 8.139], [-3.218, 1.593, 8.139], [-9.655, 1.593, 8.139], [-3.218, 4.778, 8.139], [-9.655, -1.593, 8.139], [-5.206, 1.593, 8.046], [-11.643, 1.593, 8.046], [-5.206, 4.778, 8.046], [-11.643, -1.593, 8.046], [-1.231, 1.593, 8.046], [-7.668, 1.593, 8.046], [-1.231, 4.778, 8.046], [-7.668, -1.593, 8.046], [-3.218, 3.185, 7.0], [-9.655, 3.185, 7.0], [-3.218, 0.0, 7.0], [-9.655, 0.0, 7.0]]}, "structure_after_dft": {"cell_A": [[-0.0, 6.371, 0.0], [-12.873, -3.185, 0.0], [0.0, 0.0, 31.073]], "symbols": ["Zr", "S", "S", "Zr", "S", "S", "Zr", "S", "S", "Zr", "S", "S", "Zr", "S", "S", "Zr", "S", "S", "Zr", "S", "S", "O", "O", "O", "O", "O", "O", "O", "O", "O", "O", "O", "O", "Ir", "Ir", "Ir", "Ir", "Ir", "Ir", "Ir", "Ir", "O", "O", "O", "O", "O", "O", "O", "O", "O", "O", "O", "O", "O", "O", "O", "O", "Ir", "Ir", "Ir", "Ir", "Ir", "Ir", "Ir", "Ir", "O", "O", "O", "O", "O", "O", "O", "O", "O", "O", "O", "O", "O", "O", "O", "O", "Ir", "Ir", "Ir", "Ir", "Ir", "Ir", "Ir", "Ir", "O", "O", "O", "O", "O", "O", "O", "O", "Ir", "Ir", "Ir", "Ir", "Ir", "Ir", "Ir", "Ir", "O", "O", "O", "O", "O", "O", "O", "O", "O", "O", "O", "O"], "positions_A": [[-23.448, 0.577, 22.534], [-23.463, 2.711, 23.935], [-21.635, 1.643, 21.017], [-19.762, 0.572, 22.42], [-19.761, 2.661, 23.92], [-17.898, 1.64, 21.042], [-21.604, 3.762, 22.534], [-21.59, 5.897, 23.935], [-19.794, 4.787, 21.104], [-16.09, 0.582, 22.5], [-16.089, 2.708, 23.925], [-14.28, 1.64, 21.042], [-17.939, 3.759, 22.483], [-17.931, 5.881, 23.906], [-16.09, 4.819, 20.979], [-12.417, 0.572, 22.42], [-12.418, 2.661, 23.92], [-10.544, 1.643, 21.017], [-14.24, 3.759, 22.482], [-14.248, 5.88, 23.906], [-12.385, 4.787, 21.103], [0.004, -0.007, 18.786], [-6.44, -0.007, 18.786], [-0.003, 3.198, 18.787], [-6.434, 3.198, 18.788], [-1.985, 4.778, 17.663], [-8.42, -1.593, 17.646], [-1.985, 1.592, 17.654], [-8.423, 1.593, 17.671], [-10.889, 1.591, 17.646], [-4.451, 4.778, 17.664], [-10.887, -1.593, 17.671], [-4.452, 1.592, 17.654], [-3.218, 0.002, 17.594], [-9.654, -0.001, 17.594], [-3.218, 3.181, 17.595], [-9.655, 3.184, 17.594], [0.001, 4.779, 17.633], [-6.437, -1.592, 17.633], [-0.0, 1.593, 17.638], [-6.436, 1.593, 17.638], [0.0, 0.0, 16.422], [-6.437, 0.0, 16.422], [0.0, 3.185, 16.422], [-6.437, 3.185, 16.422], [-9.655, 3.185, 15.684], [-3.218, 0.0, 15.684], [-9.655, 0.0, 15.684], [-3.218, 3.185, 15.684], [-11.643, 1.593, 14.488], [-5.206, 4.778, 14.488], [-11.643, -1.593, 14.488], [-5.206, 1.593, 14.488], [-7.668, 1.593, 14.488], [-1.231, 4.778, 14.488], [-7.668, -1.593, 14.488], [-1.231, 1.593, 14.488], [0.0, 0.0, 14.486], [-6.437, 0.0, 14.486], [0.0, 3.185, 14.486], [-6.437, 3.185, 14.486], [-9.655, 1.593, 14.486], [-3.218, 4.778, 14.486], [-9.655, -1.593, 14.486], [-3.218, 1.593, 14.486], [-9.655, 3.185, 13.277], [-3.218, 0.0, 13.277], [-9.655, 0.0, 13.277], [-3.218, 3.185, 13.277], [-6.437, 3.185, 12.536], [-12.873, 3.185, 12.536], [-6.437, 0.0, 12.536], [-12.873, 0.0, 12.536], [-8.424, 1.593, 11.322], [-1.988, 4.778, 11.322], [-8.424, -1.593, 11.322], [-1.988, 1.593, 11.322], [-4.449, 1.593, 11.322], [-10.886, 1.593, 11.322], [-4.449, 4.778, 11.322], [-10.886, -1.593, 11.322], [-9.655, 3.185, 11.325], [-3.218, 0.0, 11.325], [-9.655, 0.0, 11.325], [-3.218, 3.185, 11.325], [-6.437, 1.593, 11.325], [-12.873, 1.593, 11.325], [-6.437, 4.778, 11.325], [-12.873, -1.593, 11.325], [-6.437, 3.185, 10.116], [-12.873, 3.185, 10.116], [-6.437, 0.0, 10.116], [-12.873, 0.0, 10.116], [-3.218, 3.185, 9.398], [-9.655, 3.185, 9.398], [-3.218, 0.0, 9.398], [-9.655, 0.0, 9.398], [-6.437, 3.185, 8.196], [-12.873, 3.185, 8.196], [-6.437, 0.0, 8.196], [-12.873, 0.0, 8.196], [-3.218, 1.593, 8.196], [-9.655, 1.593, 8.196], [-3.218, 4.778, 8.196], [-9.655, -1.593, 8.196], [-5.206, 1.593, 8.131], [-11.643, 1.593, 8.131], [-5.206, 4.778, 8.131], [-11.643, -1.593, 8.131], [-1.231, 1.593, 8.131], [-7.668, 1.593, 8.131], [-1.231, 4.778, 8.131], [-7.668, -1.593, 8.131], [-3.218, 3.185, 7.039], [-9.655, 3.185, 7.039], [-3.218, 0.0, 7.039], [-9.655, 0.0, 7.039]]}}], "run_times": ["starting structure from the learned potential PET-MAD, 2 runs (93 to 117 atoms): 71 to 105 s each on 16 vCPUs (AMD EPYC).", "r²SCAN+rVV10 relaxation in our DFT code (93 atoms): 604 s on 16 vCPUs (AMD EPYC).", "r²SCAN+rVV10 single point in our DFT code, 2 runs (93 to 117 atoms): 84 to 122 s each on 60 vCPUs (AMD EPYC).", "r²SCAN+rVV10 single points on the whole and its two parts in our DFT code (93 atoms): 247 s on 16 vCPUs (Intel Xeon).", "r²SCAN+rVV10 relaxation in our DFT code (117 atoms): 449 s on 60 vCPUs (AMD EPYC).", "r²SCAN+rVV10 single points on the whole and its two parts in our DFT code (117 atoms): 160 s on 60 vCPUs (AMD EPYC)."]}